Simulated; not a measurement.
{"formula": "K2ZnGe2O6", "space_group": "C222_1", "property": "phonon spectrum", "method": {"name": "harmonic phonons by finite displacements in r²SCAN", "program": "The DFT code for the forces and phonopy 4.13 for the dynamical matrices, with our own scripts for the force constants, their interpolation and the sums", "known_error": "In our tests of r²SCAN on insulators without moments, the highest optical frequency at Γ, without any longitudinal shift, was typically 1.3% from the measured one (91 crystals) and the entropy at 298 K 1.2% (62), with nine in ten within about 6 and 4%, but one soft polar mode was 30% too low. Those tests had phonopy's usual interpolation, and not this one, which hasn't been tested against measurement. It's least sure for the softest sound waves, which it can make too stiff or too soft, and so for the displacements, above all in layers, chains or molecules."}, "notes": ["The force constants are from frozen waves at 6 distinct wavevectors, on a superlattice that is at least 11 Å across.", "The LO–TO splitting is from Born charges and ε∞ found by perturbation theory with r²SCAN.", "The optical frequencies at Γ are without the shift of the longitudinal modes.", "The sums over the modes are given whether or not the crystal survives to each temperature, and leave out anharmonicity and thermal expansion.", "An instability between the calculated wavevectors could be missed, as could a weak one to a uniform strain.", "The Debye temperature is that of a Debye spectrum with the same mean frequency, and can lie far from the usual one, which rests on the sound waves.", "Wavevectors q are in the reciprocal axes of the conventional cell. After ≡ comes the shortest equivalent one.", "The remaining notes are on the crystal's structure and ground state.", "The gap in r²SCAN is typically 20 to 30% too narrow, by our tests."], "structure": {"cell": {"a": 6.376, "b": 9.806, "c": 10.825}, "sites": [["K", "8c", 0.111, 0.1739, 0.0764], ["Zn", "4b", 0, 0.7989, 0.25], ["Ge", "8c", 0.1596, 0.4907, 0.8606], ["O", "4a", 0.5057, 0, 0], ["O", "4b", 0, 0.426, 0.25], ["O", "8c", 0.1199, 0.0918, 0.6178], ["O", "8c", 0.2121, 0.3232, 0.8224]], "relaxed_in": "r²SCAN", "starting_structure": "a calculated one from the Materials Project"}, "values": {"has_imaginary_modes": false, "highest_frequency_cm-1": 870, "optical_frequencies_at_gamma_cm-1": [29, 57, 59, 73, 86, 88, 88, 95, 95, 103, 107, 110, 111, 116, 122, 132, 135, 147, 156, 156, 163, 165, 169, 177, 178, 191, 213, 219, 225, 227, 244, 257, 273, 276, 281, 310, 319, 320, 322, 397, 406, 416, 436, 443, 448, 464, 486, 541, 546, 567, 569, 698, 756, 759, 762, 766, 774, 776, 777, 805, 813, 843, 861], "highest_longitudinal_frequency_at_gamma_cm-1": 870, "frequencies_at_zone_boundary_cm-1": {"q = (0, 0, 1/2)": [30, 30, 41, 41, 68, 68, 78, 78, 88, 88, 90, 90, 96, 96, 113, 113, 130, 130, 135, 135, 147, 147, 160, 160, 165, 165, 184, 184, 194, 194, 220, 220, 237, 237, 268, 268, 294, 294, 310, 310, 330, 330, 401, 401, 440, 440, 453, 453, 479, 479, 544, 544, 568, 568, 757, 757, 761, 761, 769, 769, 781, 781, 809, 809, 858, 858], "q = (1/2, 1/2, 0)": [32, 53, 60, 65, 68, 71, 73, 84, 89, 90, 90, 96, 97, 105, 107, 119, 124, 127, 130, 138, 147, 150, 154, 160, 165, 186, 193, 195, 203, 206, 218, 230, 231, 239, 251, 257, 274, 286, 306, 320, 321, 331, 416, 416, 420, 434, 436, 447, 459, 460, 544, 552, 577, 588, 697, 723, 759, 763, 774, 776, 798, 810, 822, 827, 845, 857], "q = (1, 0, 0) ≡ (0, 1, 0)": [33, 45, 59, 63, 67, 79, 85, 92, 97, 105, 107, 107, 108, 109, 114, 123, 125, 130, 142, 148, 152, 153, 154, 154, 154, 186, 188, 192, 193, 195, 218, 221, 225, 242, 255, 264, 278, 292, 293, 328, 335, 340, 401, 410, 424, 426, 443, 455, 456, 461, 553, 559, 572, 573, 696, 717, 755, 760, 784, 785, 794, 801, 837, 843, 849, 853], "q = (1/2, 1/2, 1/2)": [48, 48, 59, 59, 66, 66, 83, 83, 89, 89, 94, 94, 106, 106, 112, 112, 126, 126, 137, 137, 148, 148, 158, 158, 177, 177, 191, 191, 203, 203, 213, 213, 235, 235, 255, 255, 288, 288, 310, 310, 328, 328, 413, 413, 429, 429, 443, 443, 460, 460, 548, 548, 582, 582, 712, 712, 761, 761, 774, 774, 804, 804, 824, 824, 851, 851], "q = (1, 0, 1/2) ≡ (0, 1, 1/2)": [48, 48, 67, 67, 82, 82, 89, 89, 102, 102, 103, 103, 110, 110, 115, 115, 130, 130, 138, 138, 145, 145, 155, 155, 177, 177, 189, 189, 191, 191, 220, 220, 240, 240, 249, 249, 282, 282, 324, 324, 334, 334, 408, 408, 423, 423, 450, 450, 458, 458, 556, 556, 572, 572, 708, 708, 757, 757, 784, 784, 799, 799, 841, 841, 849, 849]}, "dispersion_cm-1": {"(ζ, 0, 0)": {"ζ = 0": [0, 0, 0, 29, 57, 59, 73, 86, 88, 95, 95, 98, 103, 107, 110, 112, 118, 122, 132, 135, 147, 156, 163, 165, 169, 169, 178, 181, 191, 218, 219, 227, 233, 245, 257, 273, 276, 281, 311, 319, 320, 322, 406, 416, 429, 436, 443, 448, 464, 486, 541, 546, 567, 592, 698, 756, 759, 766, 774, 776, 777, 805, 810, 813, 843, 870], "ζ = 1/2*": [51, 56, 60, 63, 63, 67, 75, 87, 89, 93, 95, 99, 100, 106, 113, 115, 117, 123, 132, 133, 148, 150, 151, 162, 170, 173, 184, 204, 204, 206, 226, 227, 232, 237, 251, 261, 271, 290, 303, 320, 323, 331, 411, 416, 420, 436, 437, 448, 459, 460, 546, 551, 577, 590, 697, 723, 758, 765, 777, 779, 795, 805, 823, 825, 845, 858], "ζ = 1": [33, 45, 59, 63, 67, 79, 85, 92, 97, 105, 107, 107, 108, 109, 114, 123, 125, 130, 142, 148, 152, 153, 154, 154, 154, 186, 188, 192, 193, 195, 218, 221, 225, 242, 255, 264, 278, 292, 293, 328, 335, 340, 401, 410, 424, 426, 443, 455, 456, 461, 553, 559, 572, 573, 696, 717, 755, 760, 784, 785, 794, 801, 837, 843, 849, 853]}, "(0, ζ, 0)": {"ζ = 0": [0, 0, 0, 29, 57, 59, 73, 88, 88, 95, 95, 100, 103, 107, 110, 111, 116, 124, 132, 135, 147, 156, 156, 165, 169, 169, 177, 191, 191, 213, 219, 225, 227, 244, 270, 276, 281, 287, 310, 319, 320, 332, 397, 406, 416, 436, 444, 448, 464, 486, 546, 558, 567, 569, 698, 756, 762, 763, 766, 776, 777, 802, 813, 843, 844, 861], "ζ = 1/2*": [31, 40, 49, 62, 72, 77, 80, 82, 90, 93, 94, 104, 107, 109, 111, 117, 120, 127, 130, 138, 151, 152, 154, 164, 172, 178, 178, 185, 192, 206, 219, 224, 224, 255, 261, 266, 280, 288, 297, 325, 330, 335, 399, 409, 419, 434, 443, 449, 460, 473, 549, 560, 569, 571, 697, 729, 756, 760, 780, 782, 792, 803, 823, 843, 847, 856], "ζ = 1": [33, 45, 59, 63, 67, 79, 85, 92, 97, 105, 107, 107, 108, 109, 114, 123, 125, 130, 142, 148, 152, 153, 154, 154, 154, 186, 188, 192, 193, 195, 218, 221, 225, 242, 255, 264, 278, 292, 293, 328, 335, 340, 401, 410, 424, 426, 443, 455, 456, 461, 553, 559, 572, 573, 696, 717, 755, 760, 784, 785, 794, 801, 837, 843, 849, 853]}, "(0, 0, ζ)": {"ζ = 0": [0, 0, 0, 36, 57, 59, 73, 86, 88, 88, 95, 101, 103, 107, 111, 115, 116, 122, 132, 136, 147, 156, 156, 163, 169, 172, 177, 178, 193, 213, 219, 225, 233, 244, 257, 273, 276, 297, 310, 320, 322, 336, 397, 406, 436, 443, 448, 464, 468, 486, 541, 546, 567, 569, 756, 759, 760, 762, 766, 774, 777, 783, 805, 813, 855, 861], "ζ = 1/4*": [16, 23, 34, 42, 55, 62, 73, 85, 88, 89, 94, 96, 102, 103, 109, 114, 115, 128, 135, 139, 146, 153, 157, 164, 167, 169, 178, 179, 191, 211, 219, 220, 234, 241, 261, 273, 282, 297, 308, 316, 325, 334, 398, 404, 437, 442, 449, 458, 473, 484, 541, 546, 567, 569, 756, 758, 760, 762, 767, 772, 779, 783, 806, 812, 856, 860], "ζ = 1/2": [30, 30, 41, 41, 68, 68, 78, 78, 88, 88, 90, 90, 96, 96, 113, 113, 130, 130, 135, 135, 147, 147, 160, 160, 165, 165, 184, 184, 194, 194, 220, 220, 237, 237, 268, 268, 294, 294, 310, 310, 330, 330, 401, 401, 440, 440, 453, 453, 479, 479, 544, 544, 568, 568, 757, 757, 761, 761, 769, 769, 781, 781, 809, 809, 858, 858]}}, "density_of_states": {"bin_width_cm-1": 50, "percent_of_modes": [3, 15, 15, 11, 8, 6, 6, 0, 9, 3, 2, 4, 0, 0, 3, 8, 6, 2]}, "mean_frequency_cm-1": 334, "mean_frequency_by_element_cm-1": {"K": 114, "Zn": 187, "Ge": 295, "O": 445}, "debye_temperature_of_the_mean_frequency_K": 641, "widest_gap_cm-1": 104, "branch_groups": [{"branches": 42, "range_cm-1": [0, 340], "kinetic_energy_percent": {"O": 38, "K": 29, "Ge": 21, "Zn": 13}}, {"branches": 8, "range_cm-1": [397, 486], "kinetic_energy_percent": {"O": 83}}, {"branches": 2, "range_cm-1": [541, 560], "kinetic_energy_percent": {"O": 72, "Ge": 27}}, {"branches": 2, "range_cm-1": [567, 592], "kinetic_energy_percent": {"O": 79, "Ge": 20}}, {"branches": 12, "range_cm-1": [696, 870], "kinetic_energy_percent": {"O": 88, "Ge": 12}}], "zero_point_energy_meV_per_atom": 62.2, "vibrational_free_energy_meV_per_atom": {"50 K": 62, "100 K": 59, "200 K": 45, "298 K": 24, "600 K": -79, "1000 K": -270}, "vibrational_entropy_J_per_K_mol_atoms": {"50 K": 2.8, "100 K": 8.2, "200 K": 17.5, "298 K": 24.6, "600 K": 39.6, "1000 K": 51.7}, "isochoric_heat_capacity_J_per_K_mol_atoms": {"50 K": 5.2, "100 K": 10.5, "200 K": 16.3, "298 K": 19.4, "600 K": 23.1, "1000 K": 24.2}, "isochoric_specific_heat_at_298_K_J_per_g_K": 0.555, "mean_on_site_force_constant_N_per_m": {"K": 35, "Zn": 187, "Ge": 597, "O": 250}, "rms_displacement_along_one_axis_at_298_K_Å": {"K": 0.154, "Zn": 0.098, "Ge": 0.092, "O": 0.125}, "rms_displacement_along_one_axis_at_0_K_Å": {"K": 0.067, "Zn": 0.044, "Ge": 0.039, "O": 0.065}, "rms_displacement_by_axis_at_298_K_Å": {"K": {"a": 0.146, "b": 0.163, "c": 0.153}, "Zn": {"a": 0.107, "b": 0.09, "c": 0.096}, "Ge": {"a": 0.098, "b": 0.091, "c": 0.085}, "O": {"a": 0.125, "b": 0.124, "c": 0.125}}}, "ground_state": {"method": "r²SCAN", "program": "dft", "energy_above_hull_meV_per_atom": 0, "magnetic_order": "none"}, "notes_on_the_results": {"notes": ["For the interpolation, each force constant, apart from the dipoles' part, which is summed by Ewald's method, is shared among its pair's periodic images, with weights that fall as the seventh power of their distance, and the shares are then adjusted to meet Born and Huang's conditions of rotational invariance and zero stress. That leaves the modes at the superlattice's own wavevectors as they were calculated.", "The zone's boundary is listed only where a wave doubles the cell. The softest mode there has 34% of its kinetic energy on Ge, 29% on O, 21% on K and 16% on Zn. O moves furthest.", "The dispersion's lines are in the reciprocal axes of the conventional cell, and run from Γ up to the wave that doubles the primitive cell. A point with * is interpolated, which is least sure for the lowest branches, and can make a real mode imaginary, or an imaginary one real. At ζ = 0 the longitudinal modes have their shift for that direction."]}, "run_times": {"this_property": ["r²SCAN single point, 37 runs (22 atoms, 32 k-points): 22 to 45 s each on 4 vCPUs (AMD EPYC), summing to 17 min.", "r²SCAN single point, 120 runs (44 atoms, 16 k-points): 12 to 30 s each on 16 vCPUs, summing to 35 min.", "r²SCAN DFPT permittivity and Born charges with their ground state (22 atoms, 32 k-points, further k-points of its own for the field's response): 32 s on 16 vCPUs (AMD EPYC).", "phonopy, phonon spectrum and thermal properties from given force constants (22 atoms): 5 s on 4 vCPUs (AMD EPYC).", "phonopy, phonon spectrum and thermal properties from given force constants (22 atoms): 39 s on 1 vCPU (Intel Xeon).", "phonopy, phonon density of states from given force constants (22 atoms): 9 s on 1 vCPU (Intel Xeon).", "phonopy, phonon dispersion from given force constants (22 atoms): 1 s on 1 vCPU (Intel Xeon).", "Together these used 11 vCPU-hours."]}}